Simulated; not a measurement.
{"formula": "KNaTeO3", "space_group": "P-3", "property": "spin–orbit splittings at the band edges", "method": {"name": "r²SCAN with spin–orbit coupling", "program": "dft", "known_error": "In our tests on 11 semiconductors with no atom heavier than tellurium, r²SCAN's split-off energies were typically 5% under the measured ones (in Carrier and Wei, arXiv:cond-mat/0403409), while its gaps are usually too narrow, and its spin splittings have had only one test against measurement (Sakano et al., arXiv:1205.3005)."}, "notes": ["The bands, and so the gap, were made self-consistent with spin–orbit coupling, with no atom moved.", "The crystal has an inversion, which with time reversal keeps every level twofold, so no band's spins are split.", "Coordinates of k are in the reciprocal axes of the conventional cell.", "The remaining notes are on the crystal's structure and ground state.", "The gap in r²SCAN is typically 20 to 30% too narrow, by our tests."], "structure": {"cell": {"a": 6.032, "c": 6.81}, "sites": [["K", "1a", 0, 0, 0], ["K", "1b", 0, 0, 0.5], ["Na", "2d", "1/3", "2/3", 0.1138], ["Te", "2d", "1/3", "2/3", 0.6455], ["O", "6g", 0.0625, 0.3899, 0.7723]], "relaxed_in": "r²SCAN", "starting_structure": "a calculated one, made by putting other elements into a structure from the Materials Project or the Crystallography Open Database and relaxing it with the learned potential PET-OMat"}, "values": {"r²SCAN_gap_without_the_coupling_eV": 3.86, "r²SCAN_gap_with_the_coupling_eV": 3.86, "valence_top_at": "A", "conduction_bottom_at": "near k = (0.33, 0.33, 0.17)", "valence_spin_splitting_meV": 0, "valence_spin_splitting_coefficient_α_eV_Å": 0, "conduction_spin_splitting_meV": 0, "conduction_spin_splitting_coefficient_α_eV_Å": 0}, "ground_state": {"method": "r²SCAN", "program": "dft", "energy_above_hull_meV_per_atom": 42, "magnetic_order": "none"}, "notes_on_the_results": {"notes": ["Without the coupling, neither edge is a threefold level that lies clear of the other bands, so no split-off energy is given."]}, "run_times": {"this_property": ["r²SCAN+SOC single point with band energies (12 atoms, 4×4×4 k-mesh, with a search for the band edges over many further k-points): 10 s on 16 vCPUs (Intel Xeon)."]}}